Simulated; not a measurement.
{"formula": "Ba2CuTeO6", "space_group": "I4/mmm", "property": "Bader charges", "method": {"name": "r²SCAN, with Bader's analysis of the density", "program": "our DFT code", "known_error": "In our tests on over 100 crystals, our DFT code's and VASP's mean charges of an element differed by 0.01 e in the median, and by about 0.3 e at most, in perchlorates, where our DFT code's match a calculation with all the electrons."}, "notes": ["A Bader charge is not an oxidation state: in a salt it's usually smaller, and in an alloy it also counts how the atoms share the space.", "Our own script averages the atoms' charges, and gives any maximum of the density on a bond between two like atoms of a non-metal or metalloid to those atoms.", "The values leave out spin–orbit coupling.", "The remaining notes are on the crystal's structure and ground state.", "A real form can lie above another if it is made at high pressure or temperature. DFT can also misrank two forms, as r²SCAN puts rutile above anatase, and hcp Co above bcc.", "r²SCAN can choose the wrong magnetic order, or give one to a crystal that really has none."], "caution": "The crystal's structure or ground state is in some doubt; see the notes after the results.", "values": {"mean_charges_e": {"Ba": 1.6, "Cu": 1.27, "Te": 3.35, "O": -1.3}, "mean_basin_volumes_Å3": {"Ba": 21.4, "Cu": 9.3, "Te": 8.4, "O": 12.6}}, "structure": {"cell": {"a": 5.588, "c": 8.729}, "sites": [["Ba", "4d", 0, 0.5, 0.25], ["Cu", "2a", 0, 0, 0], ["Te", "2b", 0, 0, 0.5], ["O", "4e", 0, 0, 0.2813], ["O", "8h", 0.2524, 0.2524, 0]], "relaxed_in": "r²SCAN", "starting_structure": "a measured one from the Crystallography Open Database"}, "ground_state": {"method": "r²SCAN", "program": "our DFT code", "energy_above_hull_meV_per_atom": 7, "magnetic_order": "antiferromagnetic"}, "notes_on_the_results": {"notes": ["The remaining notes are on the crystal's structure and ground state.", "The crystal's relaxation began in space group I4/m with 10 atoms in the primitive cell, and ended within 0.03 Å of the higher symmetry of space group I4/mmm.", "The crystal lies 7 meV per atom above another structure of this formula, one from the Materials Project in space group P-1.", "Without a U, the gap in r²SCAN of a compound with moments on an open d shell can be several times too narrow."]}, "run_times": {"this_property": ["Our DFT code, r²SCAN single point with Bader charges (20 atoms, 150 k-points, spin-polarised): 31 s on 16 vCPUs (AMD EPYC)."]}}